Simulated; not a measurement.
{"formula": "Sn", "space_group": "Fd-3m", "property": "the optical frequencies, with the atoms that move in each", "method": {"name": "lattice dynamics at Γ, starting from the crystal as relaxed in SCAN", "program": "VASP 6.6.1", "run_in": "SCAN", "as_run": ["VASP calculated the vibrations at Γ from displacements in SCAN, for the relaxed crystal."], "in_general": "The harmonic frequencies at the zone centre of the primitive cell are calculated in the ground state's own method and magnetic order, for a metal or an insulator. They leave out the longitudinal shift, anharmonicity and the rest of the zone, so they can't show that a crystal is stable. Against 15 or more crystals' measurements, r²SCAN's and HSE06's highest frequency was typically 2 or 3% off, more if soft. Our DFT code gives the force constants, or VASP the forces on displaced atoms, from which our own scripts take them. The scripts impose the crystal's symmetry and the acoustic sum rule, and find the modes."}, "notes": ["VASP calculated the vibrations at Γ from displacements in SCAN, for the relaxed crystal."], "values": {"lowest_optical_vibration_at_Γ_in_cm⁻¹": 182, "highest_vibration_at_Γ_without_the_longitudinal_shift_in_cm⁻¹": 182}, "structure": {"origin_choice": 2, "cell": {"a": 6.544}, "sites": [["Sn", "8a", 0.125, 0.125, 0.125]], "relaxed_in": "SCAN", "starting_structure": "a measured one from the Crystallography Open Database"}, "notes_on_the_results": {"notes": ["Optical vibrations at Γ in cm⁻¹: 182 (×3).", "The root mean square of all the frequencies at Γ, with the three acoustic ones as zero, is 129 cm⁻¹."]}, "run_times": {"this_calculation": ["VASP, SCAN forces in one displaced cell for Γ phonons (2 atoms, 14×14×14 k-mesh): 4.1 min on 16 vCPUs (Intel Xeon)."]}}